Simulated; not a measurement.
{"formula": "C8H12N2O6", "space_group": "P2_1/c", "property": "relaxed structure and formation energy", "method": {"name": "r²SCAN+rVV10", "program": "dft", "known_error": "On molecular and organic crystals with hydrogen in our tests, none with a Hubbard U, it put 14 formation energies 0.1 eV per atom below their measured enthalpies, and made volumes 5% too small, on average. Its competing phases and elements may have used any of our builds. Put on one zero, their energies agreed within 0.13 meV per atom in nine of ten, but about one magnetic run in fifty ended in another state."}, "notes": ["The hull is built from a list of measured and predicted phases of these elements, in the same method. Most of those were relaxed by a learned potential and then loosely by DFT, which in a few left the potential's cell as it was.", "The formation energy leaves out zero-point energy, which matters with so much hydrogen.", "The cohesive energy is relative to free atoms, and not to free molecules.", "An organic compound can lie far above the hull and still keep, since its bonds change only over high barriers.", "The groups are judged by their atoms' distances, and leave out bonds to metals.", "A label such as C1 counts that element's sites, in the structure's order.", "The formation energy is relative to graphite, H₂ molecules, O₂ molecules and N₂ molecules.", "Our list of phases has no other structure of this formula, so none was compared.", "In a crystal of molecules, the gap in r²SCAN+rVV10 was typically 35 to 45% narrower than by G₀W₀ in our tests."], "structure": {"cell": {"a": 5.313, "b": 10.809, "c": 8.303, "beta": 98.2}, "sites": [["C", "4e", 0.0684, 0.0502, 0.1455], ["C", "4e", 0.1458, 0.5953, 0.4561], ["C", "4e", 0.1454, 0.1016, 0.3126], ["C", "4e", 0.3126, 0.6959, 0.4092], ["H", "4e", 0.2242, 0.7136, 0.9185], ["H", "4e", 0.2383, 0.1618, 0.7443], ["H", "4e", 0.2799, 0.0561, 0.5345], ["H", "4e", 0.345, 0.6859, 0.283], ["H", "4e", 0.4944, 0.6953, 0.4887], ["H", "4e", 0.4934, 0.082, 0.7672], ["O", "4e", 0.1183, 0.2113, 0.3445], ["O", "4e", 0.2402, 0.0188, 0.4179], ["O", "4e", 0.3193, 0.088, 0.7072], ["N", "4e", 0.2086, 0.5428, 0.6017]], "relaxed_in": "r²SCAN+rVV10", "before_relaxation": {"source": "a measured one from the Crystallography Open Database", "space_group": "P2_1/c", "cell": {"a": 5.559, "b": 10.957, "c": 8.429, "beta": 99.21}, "sites": [["C", "4e", 0.0683, 0.0492, 0.1443], ["C", "4e", 0.1384, 0.5938, 0.4564], ["C", "4e", 0.1483, 0.1009, 0.3096], ["C", "4e", 0.2973, 0.6941, 0.4112], ["H", "4e", 0.2212, 0.7285, 0.9233], ["H", "4e", 0.27, 0.1526, 0.743], ["H", "4e", 0.274, 0.0496, 0.5037], ["H", "4e", 0.32, 0.6839, 0.3015], ["H", "4e", 0.4526, 0.6914, 0.4799], ["H", "4e", 0.471, 0.082, 0.758], ["O", "4e", 0.1337, 0.2092, 0.3397], ["O", "4e", 0.234, 0.0175, 0.4142], ["O", "4e", 0.3275, 0.087, 0.7048], ["N", "4e", 0.2031, 0.5426, 0.6013]]}}, "values": {"formation_energy_eV_per_atom": -0.557, "energy_above_hull_meV_per_atom": 162, "cohesive_energy_eV_per_atom": 4.71, "band_gap_eV": 3.04, "gap_is_direct": false, "least_direct_gap_eV": 3.11, "density_g_per_cm3": 1.63, "volume_Å3_per_atom": 8.43, "magnetic_order": "none", "covalent_groups_of_non_metals_per_formula_unit": {"C8H8N2O4": 1, "H2O": 2}, "dimensions_of_bonding": 0, "is_polar": false, "nearest_neighbours_Å": {"H–O": 0.98, "C–H": 1.09, "C–O": 1.23, "C–N": 1.33}, "neighbours": {"C1 and C2": "1 N at 1.33 Å and 2 C at 1.40 to 1.50 Å", "C3": "2 O at 1.23 and 1.30 Å (124° apart) and 1 C at 1.50 Å", "C4": "3 H at 1.09 Å and 1 C at 1.49 Å", "H1, H4 and H5": "1 C at 1.09 Å", "H2": "1 O at 0.98 Å, facing 1 O at 1.77 Å (O–H···O 170°)", "H3": "1 O at 1.04 Å, facing 1 O at 1.46 Å (O–H···O 170°)", "H6": "1 O at 0.99 Å, facing 1 N at 1.84 Å (O–H···N 168°)", "O1": "1 C at 1.23 Å", "O2": "1 H at 1.04 Å and 1 C at 1.30 Å", "O3": "2 H at 0.98 and 0.99 Å (109° apart)", "N": "2 C at 1.33 Å (119° apart)"}, "lowest_mixture_of_other_formulas": [{"formula": "(NH4)4(CO3)(HCO3)2·H2O", "space_group": "Fmm2", "share_of_atoms": 0.661, "formation_energy_eV_per_atom": -0.915, "structure_is_from": "the Materials Project"}, {"formula": "C", "share_of_atoms": 0.232}, {"formula": "H2O", "space_group": "R-3", "share_of_atoms": 0.107, "formation_energy_eV_per_atom": -1.067, "structure_is_from": "the Materials Project"}], "energy_above_that_mixture_meV_per_atom": 162}, "measured": ["Measured at 153 K: a = 5.559 Å, b = 10.957 Å, c = 8.429 Å and β = 99.21° (Rambaran et al., CrystEngComm, 2009; COD 7200800). The relaxed volume is 6.9% smaller. In the measured cell, the relaxed fractional coordinates put every atom but H within 0.11 Å of its measured place, and every H within 0.27 Å. A measured place of H is often rough, above all where it was found with X-rays, which hardly see H and put it too near the atom that it is bonded to."], "notes_on_the_results": {"notes": ["DFT reaches this structure both by itself and after a learned potential has taken the relaxation's first steps. No distortion of lower symmetry was looked for, except any that an order of spins or orbitals brings, so the crystal may be unstable against one.", "Its volume ends 7% smaller than in the measured structure from which it began. The calculation leaves out thermal and zero-point expansion.", "The strongest bonds, judged by their lengths, form separate C₈H₈O₄N₂ and H₂O groups, and the shortest contact between those is H–O at 1.46 Å. Between atoms other than H it is O–O at 2.49 Å.", "No moments survive from a start with parallel spins.", "The band gap is indirect, from Γ to the zone-boundary point k = (0.5, 0, 0). The least direct gap lies at the zone-boundary point k = (0.5, 0, 0). Here k is in the reciprocal axes of the conventional cell."]}, "run_times": {"relaxation_and_ground_state": ["The learned potential PET-MAD, first guess at the structure, which DFT may not use (56 atoms): 35 s on 4 vCPUs (AMD EPYC).", "r²SCAN+rVV10 single point, 2 runs (56 atoms, 24 k-points, spin-polarised): 13 to 16 s each on 16 vCPUs (Intel Xeon).", "r²SCAN+rVV10 relaxation, 4 runs (56 atoms): from 16 s (12 k-points, 9 steps) to 28 s (84 k-points, 2 steps) on 16 vCPUs (Intel Xeon), summing to 91 s.", "r²SCAN+rVV10 single point with band energies, 2 runs (56 atoms, 24 k-points): 10 s (bands at 21 k-points) and 27 s (bands at 79 k-points) on 16 vCPUs (Intel Xeon).", "Together these used 44 vCPU-minutes."]}}